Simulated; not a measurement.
{"formula": "Zn2SnGeAs4", "space_group": "I-4", "property": "refractive index and optical absorption", "method": {"name": "r²SCAN by independent particles, moved to HSE06's gap, without excitons, local fields, phonons or spin–orbit coupling", "program": "dft", "known_error": "In our tests on 54 crystals with direct gaps over 1.2 eV, it missed the refractive index measured below the gap by 3% on average, while Abbe numbers were about a quarter too high, and absorption near the edge was often only half the measured."}, "caution": "Some of these results are doubtful; see the notes after them.", "values": {"refractive_index_at_long_wavelengths": 3.51, "electronic_permittivity": 12.3, "refractive_index_at_589_nm": 4.47, "refractive_index_at_589_nm_by_polarisation": {"across c": 4.44, "along c": 4.52}, "birefringence_at_long_wavelengths": 0.005, "birefringence_at_589_nm": 0.076, "abbe_number": null, "onset_of_direct_absorption_at_1_per_μm_eV": 0.93, "onset_above_band_gap_eV": 0.06, "onset_of_direct_absorption_at_10_per_μm_eV": 2.04, "direct_absorption_at_589_nm_per_μm": 13, "efficiency_of_an_ideal_solar_cell_0.5_μm_thick_by_direct_absorption_percent": 26.7}, "structure": {"cell": {"a": 5.767, "c": 11.492}, "sites": [["Zn", "2a", 0, 0, 0], ["Zn", "2c", 0, 0.5, 0.25], ["Sn", "2b", 0, 0, 0.5], ["Ge", "2d", 0, 0.5, 0.75], ["As", "8g", 0.236, 0.2392, 0.8698]], "relaxed_in": "r²SCAN", "starting_structure": "a calculated one from the Open Quantum Materials Database"}, "ground_state": {"method": "r²SCAN", "program": "dft", "energy_above_hull_meV_per_atom": 6, "magnetic_order": "none"}, "notes_on_the_results": {"notes": ["Every transition is moved up by 0.40 eV, which makes the least direct gap 0.88 eV, as in HSE06. That is also its band gap.", "The transition across r²SCAN's least direct gap, at Γ, is allowed: its Kane energy 2|p|²/m is 15 eV, as a mean over polarisations (15 across c and 14 along c). That is summed over the 3 transitions within about 0.03 eV of the lowest.", "The polarisations' onsets lie close together: their spread, from where one reaches 1 per μm to where all do, is 0.01 eV.", "Up to 8 eV, the mean ε₂, smoothed, has peaks of 14 at 2.5 eV and 17 at 4.8 eV.", "Light of 589 nm lies above the direct gap, so the index there is the real part of a complex one, which we haven't tested and which can change fast with the wavelength. The mean index doesn't rise from 656 nm to 486, where it is 4.13 and 3.88, so it has no Abbe number.", "Sunlight (AM1.5G) offers 52.1 mA/cm² above the band gap of 0.88 eV, of which a film 500 nm thick on a mirror, with no reflection at its front, absorbs 49.1. With only the radiative loss of a perfect absorber with that gap, a film's efficiency would be 26.7%.", "Spin–orbit coupling, which is left out, narrows the least direct gap by 0.12 eV, and may move the onsets by as much.", "The onsets share the error of HSE06's gap. In our tests on 27 semiconductors to which it gave under 1 eV, HSE06 missed the measured gap by 0.2 eV on average.", "The remaining notes are on the crystal's structure and ground state.", "In r²SCAN, a gap as narrow as this crystal's is often half the real one, or less."]}, "run_times": {"this_property": ["HSE06 single point with band energies (8 atoms, 75 k-points, bands at 3 k-points): 50 s on 16 vCPUs (AMD EPYC).", "r²SCAN single point with independent-particle optics, 2 runs (8 atoms, 200 k-points): 16 s (1 k-point for the optics, 11 empty bands) and 4.4 min (36 empty bands) on 4 vCPUs (AMD EPYC).", "Together these used 32 vCPU-minutes."]}}